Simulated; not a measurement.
{"formula": "LaNiSi2", "space_group": "Cmcm", "property": "shifts of the vibrations at Γ with pressure", "method": {"name": "harmonic modes at Γ, from force constants by perturbation theory in r²SCAN, in cells with 2% less and more volume, with the shape and atoms relaxed", "program": "The DFT code, with our own scripts for the modes and their slopes", "known_error": "In our only test on a metal, Sb, the slope was nearly twice the measured one, while in 14 insulators without moments, half of 62 measured slopes, all under 10 cm⁻¹ per GPa, were met within 0.4."}, "notes": ["A Grüneisen parameter is −d ln ν/d ln V, and a slope is that times the frequency over the bulk modulus, both at zero pressure and 0 K.", "In our tests, two codes' Grüneisen parameters differed by up to 0.15 for lines above 170 cm⁻¹, and mostly by up to 0.4 for those from 90 to 150, and none under 90 was compared. For a line near 90 cm⁻¹ that pressure softens fast, they were −5.9 and −4.4.", "In our tests on 20 non-magnetic metals in r²SCAN, 1.5 times the k-points along each axis changed the highest line's Grüneisen parameter by 3% or less in 18, and by 10 and 14% in the other two.", "The k-points can move a metal's low modes far: in our tests a denser mesh raised one by half in one metal, and made a large imaginary one real in another."], "caution": "Some of these results are doubtful; see the notes after them.", "structure": {"cell": {"a": 4.229, "b": 16.627, "c": 4.095}, "sites": [["La", "4c", 0, 0.108, 0.25], ["Ni", "4c", 0, 0.3177, 0.25], ["Si", "4c", 0, 0.4591, 0.25], ["Si", "4c", 0, 0.75, 0.25]], "relaxed_in": "r²SCAN", "starting_structure": "a calculated one from the Materials Project"}, "values": {"highest_mode_slope_cm-1_per_GPa": 6.3, "highest_mode_gruneisen_parameter": 1.99, "least_gruneisen_parameter_of_modes_from_50_cm-1": 1.1, "modes": [{"frequency_cm-1": 106, "symmetry": "B1g", "allowed_in": "Raman", "gruneisen_parameter": 2.0, "slope_cm-1_per_GPa": 1.8, "kinetic_energy_and_motion": "La 67%, Si 20%"}, {"frequency_cm-1": 110, "symmetry": "B3g", "allowed_in": "Raman", "gruneisen_parameter": 1.7, "slope_cm-1_per_GPa": 1.7, "kinetic_energy_and_motion": "La 80%"}, {"frequency_cm-1": 120, "symmetry": "B1g", "allowed_in": "Raman", "gruneisen_parameter": 1.1, "slope_cm-1_per_GPa": 1.1, "kinetic_energy_and_motion": "Ni 55%, Si 24%, La 21%"}, {"frequency_cm-1": 130, "symmetry": "Ag", "allowed_in": "Raman", "gruneisen_parameter": 1.7, "slope_cm-1_per_GPa": 2.0, "kinetic_energy_and_motion": "La 99%"}, {"frequency_cm-1": 131, "symmetry": "B3g", "allowed_in": "Raman", "gruneisen_parameter": 1.1, "slope_cm-1_per_GPa": 1.2, "kinetic_energy_and_motion": "Ni 63%, Si 20%, La 17%"}, {"frequency_cm-1": 133, "symmetry": "B3u", "allowed_in": "infrared", "gruneisen_parameter": 1.5, "slope_cm-1_per_GPa": 1.8, "kinetic_energy_and_motion": "Ni 53%, La 27%, Si 20%"}, {"frequency_cm-1": 139, "symmetry": "B1u", "allowed_in": "infrared", "gruneisen_parameter": 1.4, "slope_cm-1_per_GPa": 1.6, "kinetic_energy_and_motion": "Ni 51%, La 29%, Si 20%"}, {"frequency_cm-1": 152, "symmetry": "B2u", "allowed_in": "infrared", "gruneisen_parameter": 1.6, "slope_cm-1_per_GPa": 2.2, "kinetic_energy_and_motion": "Ni 44%, La 42%"}, {"frequency_cm-1": 203, "symmetry": "B1g", "allowed_in": "Raman", "gruneisen_parameter": 1.19, "slope_cm-1_per_GPa": 2.1, "kinetic_energy_and_motion": "Si 90%"}, {"frequency_cm-1": 206, "symmetry": "Ag", "allowed_in": "Raman", "gruneisen_parameter": 1.67, "slope_cm-1_per_GPa": 3.0, "kinetic_energy_and_motion": "Ni 94%"}, {"frequency_cm-1": 222, "symmetry": "B1u", "allowed_in": "infrared", "gruneisen_parameter": 1.4, "slope_cm-1_per_GPa": 2.7, "kinetic_energy_and_motion": "Si 85%, La 15%"}, {"frequency_cm-1": 227, "symmetry": "B3u", "allowed_in": "infrared", "gruneisen_parameter": 1.6, "slope_cm-1_per_GPa": 3.2, "kinetic_energy_and_motion": "Si 82%, La 17%"}, {"frequency_cm-1": 259, "symmetry": "B3u", "allowed_in": "infrared", "gruneisen_parameter": 2.3, "slope_cm-1_per_GPa": 5.2, "kinetic_energy_and_motion": "Si 75%, Ni 24%; stretches Ni–Si"}, {"frequency_cm-1": 270, "symmetry": "B2u", "allowed_in": "infrared", "gruneisen_parameter": 2.2, "slope_cm-1_per_GPa": 5.2, "kinetic_energy_and_motion": "Si 83%, Ni 17%; stretches Ni–Si"}, {"frequency_cm-1": 276, "symmetry": "B1g", "allowed_in": "Raman", "gruneisen_parameter": 2.6, "slope_cm-1_per_GPa": 6.3, "kinetic_energy_and_motion": "Si 66%, Ni 31%; stretches Ni–Si and Si–Si"}, {"frequency_cm-1": 304, "symmetry": "Ag", "allowed_in": "Raman", "gruneisen_parameter": 1.2, "slope_cm-1_per_GPa": 3.2, "kinetic_energy_and_motion": "Si 100%; stretches Ni–Si"}, {"frequency_cm-1": 309, "symmetry": "B1u", "allowed_in": "infrared", "gruneisen_parameter": 1.36, "slope_cm-1_per_GPa": 3.7, "kinetic_energy_and_motion": "Si 74%, Ni 26%; stretches Ni–Si"}, {"frequency_cm-1": 323, "symmetry": "B3g", "allowed_in": "Raman", "gruneisen_parameter": 1.65, "slope_cm-1_per_GPa": 4.7, "kinetic_energy_and_motion": "Si 71%, Ni 28%; stretches Ni–Si and Si–Si"}, {"frequency_cm-1": 326, "symmetry": "B3g", "allowed_in": "Raman", "gruneisen_parameter": 2.39, "slope_cm-1_per_GPa": 6.8, "kinetic_energy_and_motion": "Si 98%; stretches Si–Si"}, {"frequency_cm-1": 328, "symmetry": "B2u", "allowed_in": "infrared", "gruneisen_parameter": 1.22, "slope_cm-1_per_GPa": 3.5, "kinetic_energy_and_motion": "Si 82%, Ni 16%; stretches Ni–Si"}, {"frequency_cm-1": 363, "symmetry": "Ag", "allowed_in": "Raman", "gruneisen_parameter": 1.99, "slope_cm-1_per_GPa": 6.3, "kinetic_energy_and_motion": "Si 95%; stretches Ni–Si and Si–Si"}], "bulk_modulus_GPa": 114, "percent_change_of_axes_for_1_percent_of_volume": {"a": 0.41, "b": 0.29, "c": 0.3}}, "ground_state": {"method": "r²SCAN", "program": "dft", "energy_above_hull_meV_per_atom": 0, "magnetic_order": "none"}, "notes_on_the_results": {"notes": ["If it's really a metal, free electrons largely hide the infrared lines.", "A separate calculation of its harmonic spectrum, by frozen waves, found no imaginary mode at its own wavevectors."]}, "run_times": {"this_property": ["r²SCAN relaxation in a fixed cell, 6 runs (8 atoms, 576 k-points): from 27 s (3 steps) to 98 s (2 steps) on 4 vCPUs, summing to 4.5 min.", "r²SCAN DFPT Γ-point phonons with their ground state, 3 runs (8 atoms, 576 k-points): 30 to 78 min each on 4 vCPUs, summing to 2.4 h.", "Together these used 10 vCPU-hours."]}}